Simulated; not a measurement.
{"material": "amorphous Hf₆₃Al₃₇ oxide", "nominal_atomic_percent": {"Al": 13.14, "Hf": 22.38, "O": 64.48}, "how_its_cells_were_made": "The learned potential PET-MAD-S 1.6 cooled 6 melts of about 101 atoms (starting temperature 3900 to 4400 K) at 86 to 96 K/ps, with its pressure corrected to DFT's, to 45% of their starting temperature, and then to 300 K in a few ps. VASP, in r²SCAN+rVV10 without spin, then relaxed each glass's atoms and volume at 0 K. Springs kept the hot anions from pairing. So fast a quench leaves more disorder than a real glass has, and the composition may really crystallise or unmix.", "cell": "Number 3 of 6. One cell's values scatter about the glass's.", "atoms_in_the_cell": {"Al": 14, "Hf": 22, "O": 65}, "structure": {"method": "A learned potential's quench, last relaxed in r²SCAN+rVV10 by our DFT code.", "cubic_cell_side_angstrom": 10.454, "positions_angstrom": {"Al": [[10.24, 10.24, 2.08], [8.94, 7.27, 0.61], [0.05, 2.95, 3.25], [0.94, 0.66, 4.75], [7.19, 2.22, 8.25], [6.96, 4.59, 10.3], [7.59, 7.57, 7.29], [3.77, 0.43, 6.48], [2.59, 9.31, 3.05], [2.77, 3.19, 5.54], [9.74, 1.98, 10.21], [1.45, 3.94, 8.45], [10.11, 2.7, 5.99], [2.7, 5.92, 6.2]], "Hf": [[1.52, 7.75, 0.7], [0.98, 7.53, 4.56], [9.15, 4.97, 8.48], [5.28, 0.12, 3.15], [4.24, 8.13, 8.79], [7.27, 10.08, 10.12], [0.52, 7.67, 8.16], [4.28, 2.07, 9.58], [4.94, 8.27, 5.49], [8.04, 8.0, 3.94], [5.46, 7.76, 1.46], [3.9, 5.18, 10.3], [8.54, 4.96, 4.67], [7.76, 1.82, 2.24], [5.84, 4.7, 2.76], [3.23, 2.39, 2.49], [8.64, 10.29, 7.03], [6.09, 2.19, 5.32], [2.78, 5.46, 2.86], [1.26, 0.68, 8.07], [10.45, 4.77, 1.17], [5.74, 5.39, 7.21]], "O": [[7.88, 8.79, 5.87], [1.53, 3.52, 2.27], [3.81, 1.47, 0.86], [6.23, 3.42, 7.12], [4.07, 4.18, 1.68], [2.18, 8.36, 9.19], [2.5, 4.33, 6.87], [6.48, 0.46, 1.47], [3.29, 8.47, 4.56], [3.07, 0.61, 3.43], [9.99, 4.74, 3.15], [6.97, 3.56, 1.49], [7.5, 8.23, 0.9], [0.05, 9.54, 7.6], [5.9, 5.81, 0.74], [3.96, 9.2, 7.1], [1.02, 9.45, 4.16], [6.1, 8.59, 3.61], [7.12, 5.67, 8.66], [7.99, 3.38, 9.33], [3.52, 3.89, 4.09], [8.7, 5.54, 0.15], [5.2, 2.2, 3.23], [1.66, 7.33, 6.5], [6.67, 3.97, 4.48], [9.57, 6.86, 4.76], [5.48, 8.99, 10.08], [0.77, 1.1, 9.89], [7.23, 6.16, 6.01], [0.17, 1.15, 3.14], [0.02, 3.68, 9.72], [0.73, 2.56, 7.51], [7.79, 9.03, 8.45], [5.36, 3.84, 9.69], [2.05, 7.43, 2.73], [0.75, 5.61, 8.5], [4.16, 9.21, 2.09], [2.08, 0.5, 6.09], [9.97, 0.92, 5.91], [1.17, 2.67, 4.87], [9.53, 2.84, 1.48], [2.84, 3.61, 9.47], [10.19, 8.04, 10.04], [8.96, 0.52, 0.92], [4.11, 6.08, 8.46], [4.14, 2.17, 6.03], [9.17, 6.9, 7.71], [7.31, 1.29, 6.69], [9.29, 4.2, 6.59], [4.61, 6.36, 2.91], [10.29, 6.8, 1.65], [6.09, 1.18, 9.22], [7.44, 6.12, 3.2], [5.13, 0.03, 5.27], [1.87, 5.7, 4.63], [5.81, 7.64, 7.43], [9.09, 2.93, 4.44], [1.34, 9.55, 1.58], [1.93, 5.59, 0.82], [8.65, 1.05, 8.85], [4.38, 6.24, 5.83], [7.2, 0.98, 3.94], [3.29, 0.92, 8.27], [3.74, 7.23, 0.36], [9.16, 9.1, 2.89]]}}, "density": {"method": "The volume that VASP's r²SCAN+rVV10 gave after the learned potential's quench.", "known_error": "It was 4% from the measured density (root mean square) in 45 oxide glasses and dense films.", "g_per_cm3": 7.77}, "thermal_conductivity": {"method": "Calculated by the harmonic theory of Allen and Feldman, in r²SCAN+rVV10 without spin, by our plane-wave PAW DFT code. That relaxed the cell's atoms again at its volume, to 0.003 eV/Å, and found its force constants by perturbation theory, at 500 eV and Γ. They were interpolated to 4×4×4 wavevectors, with the long-ranged forces of the Born charges. A mode's diffusivity sums its couplings to the others by the heat flux, and we gave that sum's delta function a Gaussian's standard deviation of 1.3 meV, which is four spacings of the lower half of the modes. The modes have Bose–Einstein statistics, and the structure is frozen at every temperature. Anharmonicity, the long free paths of sound waves, any electrons' heat and a film's interfaces are left out.", "known_error": "It usually reads low, and it failed its check on films. For about 55 bulk oxide glasses at room temperature, it gave a median 0.8 of the measured value, and 0.65 to 1.1 for eight in ten. About a quarter of those were measured as diffusivities, which we multiplied by our own heat capacities. For 19 oxide and nitride films the median was 0.8 too, but that range was 0.5 to 1.6, and it predicted the changes between one laboratory's films no better than assuming none. In–Zn and In–Ga–Zn oxides read 0.45 to 0.75, and no oxide of Hf or Zr could be checked. Other temperatures are nearly unchecked, and the cold values can be much lower still, as Si₃N₄'s was at 100 K.", "at_300_k_w_per_m_k": 0.9, "along_x_y_and_z_at_300_k_w_per_m_k": [0.895, 0.941, 0.864], "by_temperature_w_per_m_k": {"100 K": 0.386, "150 K": 0.563, "200 K": 0.708, "250 K": 0.819, "300 K": 0.9, "400 K": 1.0, "500 K": 1.06, "600 K": 1.1}}, "dielectric_response": {"method": "Perturbation theory in r²SCAN+rVV10 by our DFT code, on a shifted 2×2×2 mesh, with the ions' part from the harmonic modes at Γ. One soft mode can dominate that part in a cell.", "known_error": "These weren't themselves checked against measurements. In 356 oxide cells both constants were a median 2% above those of a method in VASP, whose static constant erred by about 25% against measured oxides. That one was 1.6 to 1.8 times too high for five of nine films with much La or Zr, and only 0.4 to 0.6 of the four highest measured constants, those of Nb₂O₅, SrTa₂O₆, LaLuO₃ and a bismuth borate.", "electronic_dielectric_constant": 3.94, "static_dielectric_constant": 17.0, "mean_born_charges_e": {"Al": 3.08, "Hf": 4.81, "O": -2.29}}, "run_times": ["r²SCAN+rVV10 relaxation, perturbation theory with a field and Allen–Feldman sums in our DFT code (101 atoms): 661 s on 16 vCPUs (AMD EPYC)."]}